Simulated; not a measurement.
{"formula": "WAl3", "space_group": "C2/m", "property": "optical response and colour of a metal", "method": {"name": "r²SCAN", "program": "dft", "known_error": "In our tests on 21 metals, its reflectance near 633 nm missed the measured one by 4 percentage points in the median, but by 19 to 28 in copper, TiN and AuAl₂, and in an earlier test by 38 in VN."}, "notes": ["The spectrum is that of independent particles, without local fields or spin–orbit coupling. The free electrons' damping isn't calculated, but taken as 0.1 eV. The transitions between bands are smeared by 0.1 eV, and their lifetimes, which would smooth peaks and dips, are left out.", "A reflectance is a flat surface's at normal incidence, and the colour is that of its mirror reflection in daylight. They and ε are means over polarisations. The film is free-standing and has that mean ε, and the sunlight is AM1.5G. The sphere is far smaller than the wavelength, and a value for a range is a mean over photon energy."], "caution": "Some of these results are doubtful; see the notes after them.", "structure": {"cell": {"a": 16.342, "b": 3.61, "c": 8.299, "beta": 102.08}, "sites": [["W", "4i", 0.0734, 0, 0.1779], ["W", "4i", 0.3063, 0, 0.2727], ["Al", "4i", 0.0642, 0, 0.6769], ["Al", "4i", 0.1876, 0, 0.9705], ["Al", "4i", 0.189, 0, 0.4788], ["Al", "4i", 0.3117, 0, 0.7807], ["Al", "4i", 0.433, 0, 0.5788], ["Al", "4i", 0.4397, 0, 0.0852]], "relaxed_in": "r²SCAN", "starting_structure": "a guess, made by putting other elements into another crystal's structure, and relaxing or resizing it with learned potentials"}, "values": {"unscreened_plasma_energy_of_free_electrons_eV": null, "polarisation_of_plasmon_and_onset": "none, as they are those of the mean ε", "lowest_plasmon_eV": null, "interband_onset_eV": null, "reflectance_percent": {"450 nm": 52, "550 nm": 51, "633 nm": 49, "650 nm": 49}, "permittivity_at_633_nm": {"ε1": 21, "ε2": 18}, "interband_ε2": {"0.5 eV": 11, "0.75 eV": 12, "1 eV": 14, "1.25 eV": 15, "1.5 eV": 18, "2 eV": 18, "3 eV": 23, "5 eV": 17}, "colour_CIELAB": {"L*": 76, "a*": -1, "b*": -1, "C*": 2}, "sunlight_absorbed_by_an_opaque_piece_percent": 50, "daylight_through_a_10_nm_film_percent": 18, "width_of_hyperbolic_range_eV": 0.0, "absorption_of_a_small_sphere_in_water_um2_per_um3": {"400 to 700 nm": 6.2, "700 to 1350 nm": 2.1}, "mean_interband_ε2_from_800_to_2500_nm": 14}, "ground_state": {"method": "r²SCAN", "program": "dft", "energy_above_hull_meV_per_atom": 0, "magnetic_order": "none"}, "notes_on_the_results": {"notes": ["In this method it is a semimetal, whose few free carriers depend on how the Fermi level is smeared. Their plasma energy comes out about 0.8 eV (1.0 at 34° from a, 0.8 at 22° from c and 0.7 along b), which is too rough to count as a value, and the plasmon gets none either.", "Up to 8 eV, the mean ε₂ of the transitions between bands has a local peak of 25 at 3.9 eV. It is already over 1 at 0.3 eV, the lowest energy that is looked at, so no onset is given.", "At 633 nm, depending on the polarisation, the reflectance runs from 46 to 53%, a contrast of 6 points by the unrounded values.", "The absorption of a small sphere of it in water has no strong, clear peak between 0.5 and 5 eV, but rises to 31 μm² per μm³ by 5 eV. The sphere's plasmon needs ε₁ near −3.5 and a small ε₂.", "From 3.91 eV to 4.15 eV, ε₁ is negative for one polarisation and positive for another, and that is the widest of several such stretches. But to count as hyperbolic it has to be larger in size than ε₂ in both, and no such range is 0.05 eV wide. Within that stretch it comes nearest at 4.07 eV, where ε is −1.6 + 20i at 19° from c and 2.2 + 28i along b.", "The remaining notes are on the crystal's structure and ground state.", "The ground state's bands, in r²SCAN, touch or overlap only slightly, and that functional can close a real gap."]}, "run_times": {"this_property": ["r²SCAN single point with independent-particle optics (16 atoms, 288 k-points, 93 empty bands): 10 min on 16 vCPUs (AMD EPYC)."]}}